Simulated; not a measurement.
{"formula": "C17H11CoN3O4", "space_group": "Pc", "property": "surface energy and band edges", "of": {"face": "(0 0 1)", "terminations": ["2 H (out of CoOH2), with 2 C (out of 3 C) at 0.92 Å, H (out of CH) at 1.87 Å, C2NH2 (out of C3NH2) at 2.12 Å, H at 2.31 Å, C at 2.42 Å, C (out of CH) at 2.67 Å and CN at 3.30 Å beneath it as cut", "H, with H (out of CH) at 0.49 Å, C (out of C3NH2) at 1.02 Å, C (out of CH) at 1.29 Å, O at 1.79 Å, H at 1.95 Å, C (out of 3 C) at 2.09 Å, N at 2.53 Å, C at 2.88 Å, CoO (out of CoOH2) at 3.06 Å and C at 3.38 Å beneath it as cut"]}, "method": {"name": "r²SCAN+rVV10 on a slab", "program": "dft"}, "notes": ["The cut isn't flat, but goes round some atoms.", "The cut breaks 1.4 Co–N (2.12 Å) bonds per nm², for the two new faces together.", "The slab's two sides differ, so its energy and stress are their means, and any pair of numbers is in the order of the terminations.", "The slab is bare and stoichiometric. A learned potential (PET-OMat) chose its cut.", "The remaining notes are on the crystal's structure and ground state.", "Without a U, the gap in r²SCAN+rVV10 of a compound with moments on an open d shell can be several times too narrow.", "r²SCAN+rVV10 can choose the wrong magnetic order, or give one to a crystal that really has none."], "caution": "Some of these results are doubtful; see the notes after them.", "structure": {"cell": {"a": 7.526, "b": 9.268, "c": 12.096, "beta": 122.24}, "sites": [["Co", "2a", 0.0005, 0.2481, 0.0012], ["C", "2a", 0.0241, 0.298, 0.4646], ["C", "2a", 0.1416, 0.0843, 0.2544], ["C", "2a", 0.1525, 0.2457, 0.5907], ["C", "2a", 0.1774, 0.4849, 0.6693], ["C", "2a", 0.1762, 0.0945, 0.9166], ["C", "2a", 0.2308, 0.3405, 0.6955], ["C", "2a", 0.2717, 0.006, 0.8585], ["C", "2a", 0.4134, 0.1521, 0.2307], ["C", "2a", 0.4827, 0.0184, 0.8978], ["C", "2a", 0.5532, 0.0632, 0.3322], ["C", "2a", 0.6069, 0.3438, 0.5846], ["C", "2a", 0.625, 0.4927, 0.5825], ["C", "2a", 0.637, 0.1073, 0.0136], ["C", "2a", 0.7109, 0.2733, 0.7045], ["C", "2a", 0.746, 0.4336, 0.1997], ["C", "2a", 0.8453, 0.4885, 0.816], ["C", "2a", 0.9781, 0.4449, 0.4458], ["O", "2a", 0.0284, 0.042, 0.9245], ["O", "2a", 0.2393, 0.2222, 0.9528], ["O", "2a", 0.6602, 0.0773, 0.1203], ["O", "2a", 0.735, 0.2044, 0.9924], ["N", "2a", 0.0555, 0.4634, 0.048], ["N", "2a", 0.2089, 0.1608, 0.1894], ["N", "2a", 0.8269, 0.344, 0.8171], ["H", "2a", -0.024, 0.0917, 0.2197], ["H", "2a", 0.1898, 0.1317, 0.6052], ["H", "2a", 0.2329, 0.4361, 0.2472], ["H", "2a", 0.3293, 0.3038, 0.7955], ["H", "2a", 0.4632, 0.2146, 0.1766], ["H", "2a", 0.5145, 0.2816, 0.4957], ["H", "2a", 0.5482, 0.4469, -0.0082], ["H", "2a", 0.7145, 0.0556, 0.3581], ["H", "2a", 0.7023, 0.1569, 0.7106], ["H", "2a", 0.7623, 0.3176, 0.1985], ["H", "2a", 0.9624, 0.2242, 0.3829]], "relaxed_in": "r²SCAN+rVV10", "starting_structure": "a measured one from the Crystallography Open Database", "slab": {"atoms": 144, "thickness_A": 20.5, "surface_cell": {"a": 7.53, "b": 9.27, "gamma": 90.0}}}, "values": {"mean_surface_energy_J_per_m2": null, "ionisation_energy_eV": null, "electron_affinity_eV": null}, "ground_state": {"method": "r²SCAN+rVV10", "program": "dft", "energy_above_hull_meV_per_atom": 212, "magnetic_order": "ferromagnetic", "kind_of_order_is_decided_in_this_method": false}, "notes_on_the_results": {"notes": ["As cut, the slab has an electric field inside, from a polar cut or from charge that passes between its sides, and it wasn't relaxed. Another termination of this face needn't have one. Such a field tilts a slab's levels, and makes its energy depend on its thickness. So its figures are unreliable, and none is given as a value.", "The remaining notes are on the crystal's structure and ground state.", "The magnetic order is undecided, since the lowest states are too close to rank with confidence. The spins lie 7.5 Å or more apart and hardly couple, so they would be paramagnetic at all but the lowest temperatures."], "on_the_method": {"known_error": "None applies, since it gives no value."}}, "run_times": {"this_property": ["The learned potential PET-OMat, first guess at the structure, which DFT may not use (72 atoms): 39 s on 4 vCPUs (AMD EPYC).", "The learned potential PET-OMat, screening and relaxations of candidate slabs, 9 runs: from 8 s (at most 96 atoms) to 7.7 min (at most 200 atoms, 6 faces) on 16 vCPUs, summing to 34 min.", "r²SCAN+rVV10 single point, 15 runs (spin-polarised): from 38 s (72 atoms, 3×3×3 k-mesh) to 13 min (216 atoms, 30 k-points, cell with vacuum) on 16 vCPUs, summing to 65 min.", "r²SCAN+rVV10 single point, 3 runs (216 atoms, spin-polarised, cell with vacuum): from 12 min to 15 min (both of those: 30 k-points) on 32 vCPUs, summing to 40 min.", "r²SCAN+rVV10 single point with band energies (72 atoms, 12 k-points, bands at 1 k-point, spin-polarised): 24 s on 16 vCPUs (AMD EPYC).", "HSE06 single point with band energies (72 atoms, 12 k-points, bands at 2 k-points, spin-polarised): 90 s on 32 vCPUs (AMD EPYC).", "Together these used 49 vCPU-hours.", "These runs were for 6 cuts of its faces together."]}}